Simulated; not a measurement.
{"series": "on bare Ru(0001): WCl₅ loses one Cl after another, the first as it arrives from the gas", "what_changes": "the number of ligands already lost", "about": "These values are gathered from the members' own records, and the series may have further members that aren't given here. A pair of members is compared in the methods that have both. The methods disagree on it if two put it in opposite orders, each by more than any stated margin, and it's otherwise too close to tell if one is within that margin. Signs are counted likewise. A percentage is null where the mean size is within the margin. Agreement between methods doesn't show that they're right.", "quantities": [{"quantity": "the reaction energy, in eV", "methods_and_checks": [{"for": ["0"], "about": "Plane-wave PAW DFT on slabs in the DFT code, with no zero-point terms. A learned potential proposed the structures, r²SCAN+rVV10 converged them, and any other method is a single point on those. This sort of step missed our check against measurements. Against 10 barriers from the gas to the dissociation of H₂, CH₄ and NH₃ on elemental metals, derived from experiments, r²SCAN+rVV10 was off by 0.34 eV on average (55% of their mean size), and too low in 9. Of 24 differences over 0.3 eV between those cases, r²SCAN+rVV10 had the right sign in 24, and was off by 0.26 eV (35%) on average. Most of the references are for a rigid face, where ours relaxes. That of H₂ on Ru is on the way in from the gas, where ours is a later saddle. No precursor was checked. RPBE has no dispersion term, so can put a state that dispersion binds, as it does a large adsorbed molecule, far too high. The methods' agreement is therefore also counted without it."}, {"for": ["1"], "about": "Plane-wave PAW DFT on slabs in the DFT code, with no zero-point terms. A learned potential proposed the structures, r²SCAN+rVV10 converged them, and any other method is a single point on those. This sort of step hasn't been checked against measurements. Where 17 of our saddles' energies from the gas were set against experiments, mostly for small molecules on silicon and metals, r²SCAN+rVV10 was off by 0.38 eV on average (70% of their mean size), and too low in 16. On the same structures the error was 0.30 eV (55%) in rev-vdW-DF2, 0.28 eV (51%) in RPBE. RPBE has no dispersion term, so can put a state that dispersion binds, as it does a large adsorbed molecule, far too high. The methods' agreement is therefore also counted without it."}], "members": [{"member": "0", "note": "Its own record lists a doubt.", "r²SCAN+rVV10": -5.91, "rev-vdW-DF2": -5.34, "RPBE": -3.07}, {"member": "1", "note": "Its own record lists a doubt. It counts from a metastable form of the surface, which other members may not.", "r²SCAN+rVV10": -0.58, "rev-vdW-DF2": -0.52, "RPBE": -0.45}], "agreement": {"margin": 0.03, "all methods but RPBE": {"on_each_member's_sign": {"agree": 2, "disagree": 0}, "on_each_pair's_order": {"agree": 1, "disagree": 0}}, "all methods": {"on_each_member's_sign": {"agree": 2, "disagree": 0}, "on_each_pair's_order": {"agree": 1, "disagree": 0}}, "rev-vdW-DF2 against r²SCAN+rVV10": {"on_each_member's_sign": {"agree": 2, "disagree": 0}, "on_each_pair's_order": {"agree": 1, "disagree": 0}, "mean_difference": 0.315, "mean_absolute_difference_as_percent_of_the_mean_size": 9.7, "mean_absolute_difference_in_changes_between_members_as_percent_of_their_mean_size": 9.6}, "RPBE against r²SCAN+rVV10": {"on_each_member's_sign": {"agree": 2, "disagree": 0}, "on_each_pair's_order": {"agree": 1, "disagree": 0}, "mean_difference": 1.49, "mean_absolute_difference_as_percent_of_the_mean_size": 45.8, "mean_absolute_difference_in_changes_between_members_as_percent_of_their_mean_size": 50.8}}}]}